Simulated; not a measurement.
{"property": "hyperfine couplings of a paramagnetic defect, as ESR and ENDOR would see them", "host": "zinc-blende GaP", "formula": "GaP", "defect": "Sb on a site of Ga", "symbol": "Sb_Ga", "charge": -1, "spin_S": "1/2", "method": "Every coupling is calculated by DFT, and not measured, in the plane-wave PAW program VASP 6.6.1 (a patched build), with the tensors as in Szász, Hornos, Marsman and Gali (Phys. Rev. B 88, 075202). Each is under its method's name: the screened hybrid HSE06; DD-PBE0, an unscreened hybrid with a share of 1/ε∞ = 0.107 of exact exchange (with ε∞ from r²SCAN in our DFT code); the meta-GGA r²SCAN; or the GGA PBEsol. With less exact exchange a trapped carrier tends to spread further. The cell has 216 sites, on r²SCAN's lattice from our DFT code, with one mean-value k-point, a cutoff of 400 eV and the PAW files Ga_GW, P_GW and Sb_d_GW. The starting structure and the spin came from an earlier search over sites, shapes and spins, in r²SCAN and HSE06 in our DFT code. HSE06 relaxed it at that spin, aiming at forces under 0.05 eV/Å. Each method was then made self-consistent at that one structure and spin, from HSE06's orbitals. To show the one k-point's error, which is probably smaller in the hybrids, PBEsol was also run on a 2×2×2 Monkhorst–Pack mesh. It leaves out the frozen core's polarisation at Ga, P and Sb. No quadrupole coupling is given for Ga, as the field gradient there depends too much on the PAW file or on spin–orbit coupling. The calculation is scalar-relativistic, with no spin–orbit coupling, and so has no g shift and no orbital term. It has no vibrations either. Nuclear spins, moments and abundances are from EasySpin's table, after Stone (IAEA INDC(NDS)-0658 and 0650).", "lab_check": "For nuclei other than transition-metal guests' own, the method passed its check against 73 measured couplings of 45 centres: HSE06's median error in a coupling's size was 7%, with 65 within 30%. DD-PBE0's was 7%, r²SCAN's 10% and PBEsol's 19%. HSE06's median error in 16 measured quadrupole couplings' sizes was 8%, and 58 of 71 centres had the point group of their source's model. Signs weren't checked, and many of the measured values were read from abstracts or from others' tables. Another 8 measured centres have no finished calculation.", "known_error": "In tests in HSE06 on a few centres, the largest coupling of the atom with the most spin changed by up to 7% in a cell twice as large (5 centres, in SiC, AlN, Si₃N₄ and HfO₂), by up to 3% with a higher cutoff and finer grids (9 centres), and by under 1% when relaxed further (10). In the first two of those tests, weaker couplings changed by up to 11% and 6%. All of those were at the Γ point. For five more centres in smaller cells of InGaZnO₄, In₂O₃ and ZnO, three of them at a mean-value point, the higher cutoff and finer grids changed none by over 4%. In narrower gaps the spin reaches further, and the errors are larger: for Se⁺ in Si, in PBEsol, 512 sites on a mesh changed the nearest Si's coupling by about 20%, and a weaker one by over a factor of two. Each PAW file was tested on a few small radicals or free ions, against all-electron X2C in PySCF in the same functional, with the coupling's operator by our own code. Each isotope below has VASP's error in a for the worst test with s-like spin, and for the worst with pure p or d spin, whose a comes from polarisation alone, where there was such a test. Those errors are percentages of the all-electron HSE06 value, and a positive one lies on the side away from zero. With p or d spin, much of r²SCAN's and PBEsol's difference from HSE06 in a is this error in the core's treatment, so b and the atoms' spins compare the functionals more fairly. The field gradients weren't tested in that way. Quadrupole couplings of B, Zn, Ga, Ge and In may be somewhat off. Searching 47 defects again, with three times the random moves, found a state that was over 0.1 eV lower at 5 of their 154 stable charges (3%), all in oxides.", "definitions": "Couplings are for H = S·A·I, with the state's whole spin S, and include the sign of the isotope's magnetic moment. The isotropic part a is the contact term. The axial part b is half of the dipolar principal value of largest size, so an axial tensor has a + 2b along its axis and a − b across it. At g = 2, 28.0 MHz splits a line by 1 mT. Vzz is the electric field gradient's principal value of largest size, and η is |Vxx − Vyy|/|Vzz|. In the methods other than HSE06, b and Vzz are from the principal values whose axes lie nearest to HSE06's. An atom's spin is the net spin, in electrons, of all the space that is nearer to it than to any other atom, so a vacancy's is shared among its neighbours. The parts by angular momentum are those within its PAW sphere, which misses much of a diffuse orbital and can take in some of a neighbour's. Places are in Å from the defect's middle. They and the axes are in the Cartesian frame of the primitive cell below. A small v is a vacancy.", "structure_in_HSE06": {"in_words": "One Sb lies 0.77 Å from a 4-fold site of Ga, with 4 P at 2.59 to 2.99 Å and 3 Ga at 3.29 to 3.30 Å.", "atoms_as_element_x_y_z_spin": ["Sb 0.00 0.00 0.00 0.34", "P -2.08 -1.09 1.09 0.06", "P 1.09 2.08 1.09 0.06", "P 1.09 -1.10 -2.08 0.06", "P -1.73 1.72 -1.72 0.13", "Ga 2.30 -2.31 -0.48 0.02", "Ga 2.31 0.47 2.31 0.02", "Ga -0.48 -2.31 2.31 0.02"]}, "spin_on_all_atoms_by_element": {"HSE06": {"Ga": 0.2, "P": 0.47, "Sb": 0.34}, "DD-PBE0": {"Ga": 0.22, "P": 0.47, "Sb": 0.31}, "r²SCAN": {"Ga": 0.2, "P": 0.48, "Sb": 0.33}, "PBEsol": {"Ga": 0.26, "P": 0.48, "Sb": 0.26}, "PBEsol on the mesh": {"Ga": 0.28, "P": 0.48, "Sb": 0.24}}, "isotopes": {"¹²¹Sb": {"I": "5/2", "γ/2π_MHz/T": 10.255, "Q_barn": -0.543, "natural_abundance_percent": 57.21, "tests_on_radicals": {"with s-like spin": {"all_electron_a_in_HSE06_MHz": 2781, "VASP's_error_percent": {"HSE06": 3, "r²SCAN": -2, "PBEsol": 7}}, "with pure p spin": {"all_electron_a_in_HSE06_MHz": -213, "VASP's_error_percent": {"HSE06": 0, "r²SCAN": 128, "PBEsol": -37}}, "VASP's_error_in_b_in_HSE06_percent": 0}}, "³¹P": {"I": "1/2", "γ/2π_MHz/T": 17.251, "natural_abundance_percent": 100.0, "tests_on_radicals": {"with s-like spin": {"all_electron_a_in_HSE06_MHz": 1159, "VASP's_error_percent": {"HSE06": 2, "r²SCAN": -4, "PBEsol": 3}}, "with pure p spin": {"all_electron_a_in_HSE06_MHz": 131, "VASP's_error_percent": {"HSE06": 14, "r²SCAN": -21, "PBEsol": 31}}, "VASP's_error_in_b_in_HSE06_percent": -1}}, "⁶⁹Ga": {"I": "3/2", "γ/2π_MHz/T": 10.248, "Q_barn": 0.171, "natural_abundance_percent": 60.108, "tests_on_radicals": {"with s-like spin": {"all_electron_a_in_HSE06_MHz": 1783, "VASP's_error_percent": {"HSE06": 1, "r²SCAN": -4, "PBEsol": 1}}, "with pure p spin": {"all_electron_a_in_HSE06_MHz": -310, "VASP's_error_percent": {"HSE06": 6, "r²SCAN": 39, "PBEsol": 2}}, "VASP's_error_in_b_in_HSE06_percent": 3}}}, "about_the_shells": "No symmetry was imposed on the runs. The approximate point group has those of the crystal's operations that keep the nearby atoms within 0.07 Å (0.2 Å in a flexible network, if its bonds match), and the main spins and their couplings within 15%, in HSE06 or on a mesh if one was run. Spins and tensors are averaged over it, since the supercell and its k-point often have less symmetry than the defect. Where they split like nuclei by more than that, the group found is too low. A shell is the nuclei of one element that lie about as far from the defect's middle and whose principal values match within about 5% of the largest, by symmetry or by chance. Its values are their mean, and its place, neighbours and axis are those of one of them. Only the defect's own atoms, those with the most spin and the most strongly coupled are given, and none that lies nearly as close to the defect's image in the next cell. The values are for one frozen structure, whose spin can be gathered on fewer atoms than ESR finds. A real centre that hops or tunnels between like distortions shows their average, and one on another of the host's sites may differ.", "approximate_point_group": "C3v", "shells": [{"nucleus": "¹²¹Sb", "count": 1, "role": "the defect's own and the one with the most spin in HSE06", "place_Å": "0.00 0.00 0.00", "neighbours": "3 P at 2.59 Å", "spin_on_each_atom": {"HSE06": 0.337, "DD-PBE0": 0.313, "r²SCAN": 0.326, "PBEsol": 0.263, "PBEsol on the mesh": 0.241}, "spin_in_its_sphere_in_HSE06": {"s": 0.061, "p": 0.181, "d": 0.001}, "isotropic_a_MHz": {"HSE06": 2579, "DD-PBE0": 2288, "r²SCAN": 2336, "PBEsol": 2013, "PBEsol on the mesh": 2059}, "axial_b_MHz": {"HSE06": 260, "DD-PBE0": 241, "r²SCAN": 251, "PBEsol": 200, "PBEsol on the mesh": 181}, "principal_values_in_HSE06_MHz": [3099, 2320, 2320], "axis_of_b_in_HSE06": "0.58 -0.58 0.58", "quadrupole_coupling_eQVzz/h_MHz": {"HSE06": 405, "DD-PBE0": 353, "r²SCAN": 385, "PBEsol": 272, "PBEsol on the mesh": 260}, "η_in_HSE06": 0.0}, {"nucleus": "³¹P", "count": 1, "place_Å": "-1.73 1.72 -1.72", "from_the_nearest_atom_with_the_most_spin_Å": 2.99, "neighbours": "3 Ga at 2.33 to 2.34 Å", "spin_on_each_atom": {"HSE06": 0.129, "DD-PBE0": 0.123, "r²SCAN": 0.13, "PBEsol": 0.111, "PBEsol on the mesh": 0.1}, "spin_in_its_sphere_in_HSE06": {"s": 0.028, "p": 0.05, "d": 0.004}, "isotropic_a_MHz": {"HSE06": 595, "DD-PBE0": 544, "r²SCAN": 592, "PBEsol": 448, "PBEsol on the mesh": 442}, "axial_b_MHz": {"HSE06": 29.1, "DD-PBE0": 28.2, "r²SCAN": 29.0, "PBEsol": 26.0, "PBEsol on the mesh": 22.2}, "principal_values_in_HSE06_MHz": [654, 566, 566], "axis_of_b_in_HSE06": "0.58 -0.58 0.58"}, {"nucleus": "³¹P", "count": 3, "place_Å": "3.68 1.81 3.68", "from_the_nearest_atom_with_the_most_spin_Å": 5.51, "neighbours": "4 Ga at 2.34 to 2.36 Å", "spin_on_each_atom": {"HSE06": 0.01, "DD-PBE0": 0.01, "r²SCAN": 0.01, "PBEsol": 0.01, "PBEsol on the mesh": 0.01}, "spin_in_its_sphere_in_HSE06": {"s": 0.002, "p": 0.004}, "isotropic_a_MHz": {"HSE06": 51.0, "DD-PBE0": 51.1, "r²SCAN": 51.1, "PBEsol": 50.5, "PBEsol on the mesh": 60.2}, "axial_b_MHz": {"HSE06": 2.81, "DD-PBE0": 2.72, "r²SCAN": 2.58, "PBEsol": 2.42, "PBEsol on the mesh": 1.6}, "principal_values_in_HSE06_MHz": [56.6, 48.6, 47.7], "axis_of_b_in_HSE06": "0.61 0.49 0.61"}, {"nucleus": "³¹P", "count": 3, "place_Å": "0.90 -0.91 3.63", "from_the_nearest_atom_with_the_most_spin_Å": 3.85, "neighbours": "4 Ga at 2.36 to 2.37 Å", "spin_on_each_atom": {"HSE06": 0.012, "DD-PBE0": 0.013, "r²SCAN": 0.012, "PBEsol": 0.013, "PBEsol on the mesh": 0.012}, "spin_in_its_sphere_in_HSE06": {"s": 0.002, "p": 0.002, "d": 0.001}, "isotropic_a_MHz": {"HSE06": 52.1, "DD-PBE0": 55.9, "r²SCAN": 54.5, "PBEsol": 56.6, "PBEsol on the mesh": 47.5}, "axial_b_MHz": {"HSE06": 1.95, "DD-PBE0": 1.86, "r²SCAN": 1.97, "PBEsol": 1.7, "PBEsol on the mesh": 1.69}, "principal_values_in_HSE06_MHz": [56.0, 50.2, 50.1], "axis_of_b_in_HSE06": "-0.14 0.14 0.98"}, {"nucleus": "³¹P", "count": 3, "place_Å": "-2.08 -1.09 1.09", "from_the_nearest_atom_with_the_most_spin_Å": 2.59, "neighbours": "3 Ga at 2.32 to 2.35 Å and 1 Sb at 2.59 Å", "spin_on_each_atom": {"HSE06": 0.059, "DD-PBE0": 0.056, "r²SCAN": 0.057, "PBEsol": 0.052, "PBEsol on the mesh": 0.052}, "spin_in_its_sphere_in_HSE06": {"s": 0.001, "p": 0.026, "d": 0.002}, "isotropic_a_MHz": {"r²SCAN": 17.2, "PBEsol on the mesh": 7.48}, "axial_b_MHz": {"HSE06": 18.7, "DD-PBE0": 17.5, "r²SCAN": 17.6, "PBEsol": 15.8, "PBEsol on the mesh": 15.9}, "principal_values_in_HSE06_MHz": [47.2, -9.16, -8.73], "axis_of_b_in_HSE06": "-0.30 -0.67 0.67"}, {"nucleus": "⁶⁹Ga", "count": 3, "place_Å": "-5.89 5.89 -0.45", "from_the_nearest_atom_with_the_most_spin_Å": 8.34, "neighbours": "4 P at 2.36 Å", "spin_on_each_atom": {"HSE06": 0.005, "DD-PBE0": 0.006, "r²SCAN": 0.006, "PBEsol": 0.007, "PBEsol on the mesh": 0.008}, "spin_in_its_sphere_in_HSE06": {"s": 0.002, "p": 0.003}, "isotropic_a_MHz": {"HSE06": 34.3, "DD-PBE0": 40.7, "r²SCAN": 42.2, "PBEsol": 53.5, "PBEsol on the mesh": 62.6}, "axial_b_MHz": {"HSE06": 1.28, "DD-PBE0": 1.3, "r²SCAN": 1.4, "PBEsol": 1.32, "PBEsol on the mesh": 1.07}, "principal_values_in_HSE06_MHz": [36.9, 33.1, 32.9], "axis_of_b_in_HSE06": "-0.56 0.56 0.61"}, {"nucleus": "³¹P", "count": 3, "place_Å": "-4.53 4.52 -1.80", "from_the_nearest_atom_with_the_most_spin_Å": 6.65, "neighbours": "4 Ga at 2.36 to 2.37 Å", "spin_on_each_atom": {"HSE06": 0.01, "DD-PBE0": 0.01, "r²SCAN": 0.01, "PBEsol": 0.01, "PBEsol on the mesh": 0.01}, "spin_in_its_sphere_in_HSE06": {"s": 0.001, "p": 0.003, "d": 0.001}, "isotropic_a_MHz": {"HSE06": 30.5, "DD-PBE0": 30.5, "r²SCAN": 33.2, "PBEsol": 30.7, "PBEsol on the mesh": 28.3}, "axial_b_MHz": {"HSE06": 2.21, "DD-PBE0": 2.08, "r²SCAN": 2.13, "PBEsol": 1.76, "PBEsol on the mesh": 1.6}, "principal_values_in_HSE06_MHz": [35.0, 28.9, 27.7], "axis_of_b_in_HSE06": "0.57 -0.57 0.59"}, {"nucleus": "⁶⁹Ga", "count": 3, "place_Å": "2.30 -2.31 -0.48", "from_the_nearest_atom_with_the_most_spin_Å": 3.29, "neighbours": "4 P at 2.35 to 2.37 Å", "spin_on_each_atom": {"HSE06": 0.018, "DD-PBE0": 0.019, "r²SCAN": 0.016, "PBEsol": 0.018, "PBEsol on the mesh": 0.017}, "spin_in_its_sphere_in_HSE06": {"s": -0.002, "p": -0.002, "d": 0.009}, "isotropic_a_MHz": {"HSE06": -24.5, "DD-PBE0": -19.7, "r²SCAN": -22.5, "PBEsol": -12.3, "PBEsol on the mesh": -9.43}, "axial_b_MHz": {"HSE06": 1.97, "DD-PBE0": 2.1, "r²SCAN": 1.97, "PBEsol": 2.1, "PBEsol on the mesh": 2.02}, "principal_values_in_HSE06_MHz": [-27.3, -25.5, -20.5], "axis_of_b_in_HSE06": "-0.54 0.54 0.64"}], "agreement_between_methods": {"about": "Each is against HSE06. The overlap is 1 − Σ|s − s′|/Σ(|s| + |s′|) over all atoms, and is 1 where their spins are the same. The counts and the mean are over the shells above that have a principal value of 5 MHz or more in HSE06, and the mean is of the changes' sizes, in the principal value whose axis lies nearest to that of HSE06's largest.", "DD-PBE0": {"overlap_of_the_atoms'_spins": 0.96, "shells_with_the_same_sign_of_a": "8 of 8", "same_strongest_shell": true, "mean_change_in_the_largest_principal_value_percent": 10}, "r²SCAN": {"overlap_of_the_atoms'_spins": 0.97, "shells_with_the_same_sign_of_a": "8 of 8", "same_strongest_shell": true, "mean_change_in_the_largest_principal_value_percent": 8}, "PBEsol": {"overlap_of_the_atoms'_spins": 0.88, "shells_with_the_same_sign_of_a": "8 of 8", "same_strongest_shell": true, "mean_change_in_the_largest_principal_value_percent": 22}}, "host_crystal": {"space_group": "F-43m", "primitive_cell_Å": ["2.7260 -2.7260 0.0000", "-2.7260 0.0000 -2.7260", "2.7260 2.7260 0.0000"], "supercell_matrix": [[-3, -6, -3], [-3, 0, 3], [-3, 0, -3]], "nearest_image_Å": 16.4}, "run_times": ["a rough start in PBEsol or PBEsol+U, an HSE06 relaxation, and the couplings in HSE06 and then in the three other methods, and in PBEsol on a mesh, in VASP (216 atoms): 7,224 s on 32 vCPUs (Intel Xeon)."]}